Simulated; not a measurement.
{"formula": "HfRuRh2B", "space_group": "P4/mmm", "property": "orbital make-up of the electronic states", "method": {"name": "r²SCAN, with Löwdin's projections of the states", "program": "our DFT code", "known_error": "In our tests on 61 crystals, our DFT code and VASP agreed within 0.05 eV on a centre and 1 point on a share nine times in ten, but another choice of orbitals often changes a share by 10 to 60% of itself, and typically moves a centre by 0.1 eV, or by 0.3 for an early metal's d and 0.7 for a metal's p."}, "notes": ["Our DFT code projects the states on free atoms' orbitals, made orthogonal by Löwdin's method, and our own script averages over energy, so counts and shares are approximate.", "A shell's centre is the mean energy of the middle 80% of its filled states, over all its element's atoms, and its marks are the means around their 10% and 90% points. Its count includes its share of the bonds, so a formally empty shell has one too.", "Energies are from the Fermi level, and states are counted down to −12 eV, or −17 for Hf 5d and B 2p. A shell may have gaps between its marks, so its centre is a mean and needn't be a level. Weight in a distant band can pull a mark far out, and the centre too.", "Densities of states are of both spins, and are converged to about 5%, except beside narrow peaks and in dips. Those at the Fermi level are averaged over about 0.1 eV, so beside a steep edge they take in its tail.", "The rest of the states lies in shells that aren't named, such as most elements' outer s, or in no orbital, as between the atoms. Most metals' empty p shells aren't projected on, so their neighbours' counts and shares take in part of that weight.", "These states are calculated without spin–orbit coupling, which would split Hf 5d."], "values": {"filled_shells": {"Hf 5d": {"electrons_per_atom": 2.6, "centre_eV": -3.05, "lower_mark_eV": -5.3, "upper_mark_eV": -1.3}, "Ru 4d": {"electrons_per_atom": 7.4, "centre_eV": -2.67, "lower_mark_eV": -5.5, "upper_mark_eV": -0.8}, "Rh 4d": {"electrons_per_atom": 8.2, "centre_eV": -3.29, "lower_mark_eV": -5.7, "upper_mark_eV": -1.2}, "B 2p": {"electrons_per_atom": 2.4, "centre_eV": -4.94, "lower_mark_eV": -6.9, "upper_mark_eV": -1.8}}, "states_at_the_fermi_level_per_eV_per_atom": 0.61, "mean_states_per_eV_per_atom_in_ranges_from_the_fermi_level": {"−1.5 to 0 eV": 0.73, "−0.3 to 0 eV": 0.53, "0 to 0.3 eV": 0.54, "0 to 1.5 eV": 0.29}, "shares_at_the_fermi_level_percent": {"Rh 4d": 62, "Ru 4d": 33, "Hf 5d": 2, "B 2p": 1, "the rest": 2}, "states_at_the_fermi_level_per_eV_per_atom_of_its_element": {"Hf 5d": 0.059, "Ru 4d": 1.0, "Rh 4d": 0.95, "B 2p": 0.033}}, "structure": {"cell": {"a": 4.077, "c": 4.122}, "sites": [["Hf", "1a", 0, 0, 0], ["Ru", "1c", 0.5, 0.5, 0], ["Rh", "2e", 0, 0.5, 0.5], ["B", "1d", 0.5, 0.5, 0.5]], "relaxed_in": "r²SCAN", "starting_structure": "a calculated one from the Alexandria database"}, "ground_state": {"method": "r²SCAN", "program": "our DFT code", "energy_above_hull_meV_per_atom": 66, "magnetic_order": "none"}, "notes_on_the_results": {"notes": ["Within 1.5 eV of the Fermi level the density of states, per eV and atom and averaged over about 0.1 eV, is highest (1.74) at −1.40 eV. Within 1.5 eV of the Fermi level it is lowest (0.025) at +0.75 eV."]}, "run_times": {"this_property": ["Our DFT code, r²SCAN single point with density of states (5 atoms, 9×9×9 k-mesh, 16×16×16 k-mesh for the density of states): 40 s on 4 vCPUs (Intel Xeon)."]}}